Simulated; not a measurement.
{"formula": "MoCr3Ga2C2", "space_group": "P3m1", "property": "magnetocrystalline anisotropy and orbital moments", "method": {"name": "r²SCAN with spin–orbit coupling, in the projected form, by second variation, summed by tetrahedra", "program": "dft", "known_error": "On 20 ferromagnetic metals in our tests, given their measured structures and orders, it had the measured easy direction for 16 and the anisotropy constant within a factor of two for 10, but another order can reverse its sign. r²SCAN has no unique form for spins that can tilt. On 60 random magnets with small cells, in the DFT code but with smearing, older PAW data and coarser k-meshes, the spin–orbit part in its multicollinear form, which we trust less, differed from the projected form's by a median of 21%, and had the other sign for 6. In the projected form, second variation came within 10% of self-consistent runs for 56 of the 58 of those that had both."}, "notes": ["The anisotropy is for 0 K, and includes the dipolar energy. We haven't tested the orbital moments against measurements.", "The remaining notes are on the crystal's structure and ground state.", "r²SCAN puts the magnetic metals Cr, Fe and Co too low in energy beside many of their compounds, so one that has been made can seem unstable, most of all where that element is among its competing phases.", "r²SCAN can give a metal moments that are too large, or that the real one lacks, and can choose the wrong order."], "caution": "The crystal's structure or ground state is in some doubt; see the notes after the results.", "values": {"anisotropy_constant_MJ_per_m3": -0.16, "anisotropy_energy_meV_per_magnetic_atom": -0.032, "easy_plane_at_right_angles_to": "c", "direction_is_clear_of_the_k_point_error": true, "spin_magnetisation_T": 0.2, "orbital_moments_μB": {"spins along c": {"Mo": -0.006, "Cr1": -0.011, "Cr2": -0.009, "Cr3": 0.001}, "spins along a": {"Mo": 0.0, "Cr1": -0.015, "Cr2": -0.014, "Cr3": 0.002}}}, "structure": {"cell": {"a": 2.986, "c": 12.729}, "sites": [["Mo", "1a", 0, 0, 0], ["Cr", "1a", 0, 0, 0.3355], ["Cr", "1b", "1/3", "2/3", 0.4971], ["Cr", "1b", "1/3", "2/3", 0.8227], ["Ga", "1a", 0, 0, 0.6606], ["Ga", "1b", "1/3", "2/3", 0.1684], ["C", "1c", "2/3", "1/3", 0.4165], ["C", "1c", "2/3", "1/3", 0.9022]], "relaxed_in": "r²SCAN", "starting_structure": "a calculated one from the Open Quantum Materials Database"}, "ground_state": {"method": "r²SCAN", "program": "dft", "energy_above_hull_meV_per_atom": 1, "magnetic_order": "ferrimagnetic", "kind_of_order_is_decided_in_this_method": false}, "notes_on_the_results": {"notes": ["In the calculated order, spins are opposed in all of the Cr1–Cr2 pairs at 2.68 Å and in none of the Cr1–Cr1 pairs at 2.99 Å. An element's sites are numbered as they come in the structure. The real crystal's pattern can be another.", "Spin–orbit coupling is added to the collinear state by second variation. In r²SCAN the spin moments within atomic spheres are Mo −0.09, Cr1 −2.08, Cr2 1.88, Cr3 1.94, Ga1 −0.10, Ga2 0.03, C2 −0.11 μB.", "The spins lie in the plane at right angles to c. Along c they cost 0.0323 meV per magnetic atom more, so K = −0.158 MJ/m³, to within about 0.046 from the k-points and how they are summed.", "In meV per magnetic atom, the energy along a less that along c is made of +0.047 from spin–orbit coupling in second variation with smearing, −0.001 from removing the smearing and −0.079 from the dipolar fields between the atoms (without a sample's shape). Half the change in each element's spin–orbit energy is Mo +0.036, Cr +0.025, Ga −0.012, C +0.000. That splits what two elements cause together equally between them, and would add up to the first part if second order were exact.", "Orbital moments are means over a site's atoms, projected on orthogonalised (Löwdin) atomic orbitals, in second variation, and positive where parallel to the atom's spin.", "The anisotropy field 2|K|/M would be 2.01 T, but no field, magnetic hardness or energy product is given as a value where μ₀M is under 0.2 T.", "The dipolar part is summed over the spin density of the run without spin–orbit coupling. It leaves out each atom's field on itself, taking an atom to be all the points that lie nearest to it. With touching spheres as the atoms, it would be −0.074 meV per magnetic atom, in place of −0.079.", "In its projected form, r²SCAN sees the spin density only along the direction that is being tested, so a tilt of the spins away from that direction has no exchange field.", "The finest k-mesh has 11,907 points. The directions' energies are summed on it by tetrahedra, which have no smearing but converge more slowly with the k-mesh. The density, the spin and orbital moments and the elements' shares have a Gaussian smearing of 0.1 eV. The PAW data and the cutoff, of 528 eV, are the defaults of the DFT code.", "The remaining notes are on the crystal's structure and ground state.", "The magnetic order is undecided, since the lowest states are too close to rank with confidence."]}, "run_times": {"this_property": ["r²SCAN single point (8 atoms, 441 k-points, spin-polarised): 18 s on 4 vCPUs (Intel Xeon).", "NumPy and SciPy, dipolar sum over the spin density: 3 s on 4 vCPUs (Intel Xeon).", "r²SCAN single point with force-theorem magnetic anisotropy, continued from the converged state, 2 runs (8 atoms, 441 k-points, spin-polarised): 2.8 min (3,528-point k-mesh for the non-self-consistent bands) and 5.6 min (11,907-point k-mesh for the non-self-consistent bands) on 4 vCPUs (Intel Xeon).", "Together these used 35 vCPU-minutes."]}}